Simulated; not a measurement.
{"formula": "RbZn2AsH2", "space_group": "Cmcm", "property": "band gap", "method": {"name": "HSE06, without phonons or spin–orbit coupling, but for the values that name the coupling", "program": "dft", "known_error": "In our tests on 150 semiconductors to which it gave 1 to 4 eV, HSE06 missed the measured gap by 0.3 eV on average, and was up to about 1 eV too narrow in ionic ones."}, "notes": ["HSE06's band edges were sought on its k-mesh, at points where the ground state's bands lie at or near their edges, and where its own levels pointed to a narrower gap. So a place that symmetry doesn't fix is usually taken from those bands, and is only rough.", "Coordinates of k are in the reciprocal axes of the conventional cell."], "structure": {"cell": {"a": 7.665, "b": 12.932, "c": 5.012}, "sites": [["Rb", "4c", 0, 0.1819, 0.25], ["Zn", "8e", 0.3267, 0, 0], ["As", "4c", 0, 0.6352, 0.25], ["H", "8g", 0.1926, 0.9492, 0.25]], "relaxed_in": "r²SCAN", "starting_structure": "a calculated one from the Alexandria database"}, "values": {"band_gap_eV": 2.61, "gap_type": "indirect", "valence_top_at": "Γ", "conduction_bottom_at": "near k = (0, 1, 0.24)", "least_direct_gap_eV": 2.81, "least_direct_gap_at": "near k = (0, 1, 0.22)", "band_gap_with_spin_orbit_eV": 2.6}, "ground_state": {"method": "r²SCAN", "program": "dft", "energy_above_hull_meV_per_atom": 27, "band_gap_eV": 2.02, "magnetic_order": "none"}, "notes_on_the_results": {"notes": ["The gap with spin–orbit coupling is HSE06's, less the 0.01 eV that the coupling takes from the gap in r²SCAN on this structure.", "The remaining notes are on the crystal's structure and ground state.", "The crystal's relaxation began in space group P2_1/m with 12 atoms in the primitive cell, and ended within 0.03 Å of the higher symmetry of space group Cmcm."]}, "run_times": {"this_property": ["HSE06 single point with band energies (12 atoms, 45 k-points, bands at 6 k-points): 7 s on 16 vCPUs (AMD EPYC).", "r²SCAN+SOC single point with band energies (12 atoms, 45 k-points, with a search for the band edges over many further k-points): 7 s on 16 vCPUs (Intel Xeon).", "Together these used 3.7 vCPU-minutes.", "Of these, the runs added for a study of the band edges with spin–orbit coupling (methods run: r²SCAN+SOC) used 1.9 vCPU-minutes.", "A calculation may also rest on runs that weren't added for it."]}}